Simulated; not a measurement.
{"formula": "SrCoTeO5", "space_group": "C2/c", "property": "electronic permittivity and Born charges", "method": {"name": "HSE06 perturbation theory, with the ions held, on the structure from r²SCAN+U (U = 2.3 eV on Co), in its magnetic order", "program": "dft", "known_error": "In our tests of HSE06 on 15 magnetic insulators, beside four in which it gave no value or didn't finish, the electronic permittivity was typically 6% from the measured one, and no crystal's mean error was much over 10%, except in two compounds of Eu, whose values were 20 and 51% too high."}, "notes": ["The indices and the reflectance, at normal incidence, hold well below the gap and above the vibrations, and the polarisability is by Clausius and Mossotti's relation. A single permittivity is a mean over directions, and the single index and the reflectance follow from the mean electronic permittivity. The principal indices are listed lowest first, and the birefringence is their spread.", "Tensors have x along a and y in the plane of a and b, and a Born tensor is that of the atom at its site's listed position, with a row for each direction of the field. An element's sites are numbered in the structure's order.", "The structure's stability wasn't tested in HSE06.", "The values leave out spin–orbit coupling.", "The remaining notes are on the crystal's structure and ground state.", "In our tests on oxides, the gap in r²SCAN with a U missed measured ones by 0.5 eV on average, and was about as often too wide as too narrow.", "r²SCAN+U can choose the wrong magnetic order, or give one to a crystal that really has none."], "values": {"electronic_permittivity": 3.58, "refractive_index": 1.89, "principal_refractive_indices": [1.855, 1.902, 1.915], "birefringence": 0.06, "reflectance_below_the_gap": 0.095, "electronic_polarisability_Å3_per_formula_unit": 12.0, "electronic_permittivity_tensor": [[3.49, 0, 0.08], [0, 3.67, 0], [0.08, 0, 3.56]], "born_charges_e": [{"site": "Sr", "mean": 2.57, "tensor": [[2.6, 0, 0.28], [0, 2.74, 0], [0.27, 0, 2.36]]}, {"site": "Co", "mean": 2.18, "tensor": [[1.88, 0, 0.32], [0, 2.51, 0], [-0.07, 0, 2.15]]}, {"site": "Te", "mean": 5.36, "tensor": [[5.12, 0.01, -0.58], [0.35, 4.87, -0.06], [0.01, 0.41, 6.08]]}, {"site": "O1", "mean": -2.22, "tensor": [[-1.61, 0, 0.94], [0, -1.67, 0], [0.88, 0, -3.37]]}, {"site": "O2", "mean": -1.96, "tensor": [[-1.72, 0.14, 0.07], [0.08, -2.3, -0.39], [0.01, -0.42, -1.87]]}, {"site": "O3", "mean": -1.98, "tensor": [[-2.28, -0.4, -0.55], [-0.49, -1.92, -0.23], [-0.56, -0.22, -1.74]]}]}, "structure": {"cell": {"a": 6.758, "b": 9.449, "c": 7.413, "beta": 112.81}, "sites": [["Sr", "4e", 0, 0.3336, 0.25], ["Co", "4e", 0, 0.6893, 0.25], ["Te", "4a", 0, 0, 0], ["O", "4e", 0, 0.0661, 0.25], ["O", "8f", 0.0944, 0.1889, 0.5863], ["O", "8f", 0.2056, 0.4471, 0.9244]], "relaxed_in": "r²SCAN+U (U = 2.3 eV on Co)", "starting_structure": "a calculated one from the Alexandria database"}, "ground_state": {"method": "r²SCAN+U", "program": "dft", "energy_above_hull_meV_per_atom": 2, "magnetic_order": "antiferromagnetic"}, "run_times": {"this_property": ["HSE06 single point (32 atoms, 12 k-points, spin-polarised): 8.1 min on 16 vCPUs (AMD EPYC).", "HSE06 DFPT permittivity and Born charges with their ground state (32 atoms, 12 k-points, further k-points of its own for the field's response, spin-polarised): 8.5 min on 32 vCPUs (AMD EPYC).", "Together these used 6.7 vCPU-hours."]}}